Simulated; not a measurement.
{"formula": "LiRhO2", "space_group": "R-3m", "property": "dielectric response", "method": {"name": "r²SCAN perturbation theory, at 0 K", "program": "dft"}, "notes": ["The indices and the reflectance, at normal incidence, hold well below the gap and above the vibrations, and the polarisability is by Clausius and Mossotti's relation. A single permittivity is a mean over directions, and the single index and the reflectance follow from the mean electronic permittivity. The principal indices are listed lowest first, and the birefringence is their spread.", "Tensors have x along a and y in the plane of a and b, and a Born tensor is that of the atom at its site's listed position, with a row for each direction of the field.", "The listed frequencies are harmonic, at Γ and transverse, with each degenerate set given once. Stability away from Γ wasn't calculated.", "The remaining notes are on the crystal's structure and ground state.", "In our tests on compounds of Rh, Ir, Pd, Pt or Au with oxygen or a halogen, the gap in r²SCAN was typically 30 to 50% narrower than HSE06's, which may itself be too wide."], "values": {"static_permittivity": 21.3, "electronic_permittivity": 6.35, "ionic_permittivity": 14.9, "refractive_index": 2.52, "principal_refractive_indices": [2.006, 2.741, 2.741], "birefringence": 0.734, "reflectance_below_the_gap": 0.186, "electronic_polarisability_Å3_per_formula_unit": 5.75, "static_permittivity_tensor": [[25.9, 0, 0], [0, 25.9, 0], [0, 0, 12.2]], "electronic_permittivity_tensor": [[7.51, 0, 0], [0, 7.51, 0], [0, 0, 4.03]], "born_charges_e": [{"site": "Li", "mean": 1.4, "tensor": [[1.23, 0, 0], [0, 1.23, 0], [0, 0, 1.73]]}, {"site": "Rh", "mean": 2.73, "tensor": [[3.53, 0, 0], [0, 3.53, 0], [0, 0, 1.15]]}, {"site": "O", "mean": -2.07, "tensor": [[-2.38, 0, 0], [0, -2.38, 0], [0, 0, -1.44]]}], "infrared_active_frequencies_cm-1": [153, 328, 475, 486], "permittivity_that_each_adds": [9.27, 2.6, 0.12, 2.96], "other_optical_frequencies_cm-1": [473, 523], "highest_polar_longitudinal_frequency_cm-1": 627}, "structure": {"cell": {"a": 3.04, "c": 14.09}, "sites": [["Li", "3a", 0, 0, 0], ["Rh", "3b", 0, 0, 0.5], ["O", "6c", 0, 0, 0.2434]], "relaxed_in": "r²SCAN", "starting_structure": "a calculated one from the Materials Project"}, "ground_state": {"method": "r²SCAN", "program": "dft", "energy_above_hull_meV_per_atom": 0, "magnetic_order": "none"}, "notes_on_the_results": {"notes": ["Of the 14.9 that the ions add to the mean permittivity, 9.27 comes from the vibration at 153 cm⁻¹ (kinetic energy 95% Li), 2.96 from that at 486 cm⁻¹ (76% O and 24% Rh) and 2.60 from that at 328 cm⁻¹ (84% Li and 15% O). The polar vibrations' mean frequency, weighted by what each adds and taken over inverse squares, is 186 cm⁻¹.", "The lowest optical vibration's kinetic energy is 95% Li, and the highest one's 100% O.", "The structure's symmetry forbids piezoelectricity."], "on_the_method": {"known_error": "In our tests against measurements, in r²SCAN, electronic permittivities over 5, in transition metals' compounds, were typically 16% too high (12 crystals), and static ones from 20 to 40 were 16% off (20, mostly measured at room temperature)."}}, "run_times": {"this_property": ["r²SCAN DFPT Γ-point phonons, permittivity and Born charges with their ground state (4 atoms, 392 k-points, further k-points of its own for the field's response): 12 s on 4 vCPUs (AMD EPYC).", "r²SCAN DFPT Γ-point phonons with their ground state (4 atoms, 1,728 k-points): 12 s on 16 vCPUs (AMD EPYC).", "Together these used 4.0 vCPU-minutes."]}}